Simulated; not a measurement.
{"material": "amorphous SiO₂/largely crystalline HfO₂ with an oxide layer of 50% Li and 50% P", "family": "dipole layers between amorphous silica and largely crystalline hafnia", "design": {"dopant": "Li", "codopant": "P", "share": 50}, "added_cations_1e14_per_cm2": {"Li": 3.63, "P": 3.63}, "method": "Learned potentials made this structure. NEP89 quenched the two films, and PET-MAD relaxed them, and then, with every mass set to 25 u, melted the middle of the stack at 5000 K, held it at 3200 K for 4.5 ps, cooled it to 1400 K in 9 ps and then to 100 K, and relaxed it. r²SCAN at 500 eV (PAW, Γ point, dipole correction) then relaxed it for up to 12 steps, towards 0.12 eV/Å. Atoms tagged 0 stayed where the potentials put them, and those tagged 2 moved as one body. The undoped stacks' and crystalline oxides' values were calculated beforehand in the DFT code, with the same PAW files. A threshold shift is the vacuum step of a blank, which is the same stack with a layer of HfO₂, less this stack's. In trials with P alone, no chain of bonds joined the silica to the hafnia in 3 of 16 cells. The shift of such a cell is that of two separate faces with the oxide between them, and not of a bonded gate stack.", "check_against_measurements": "This method missed its check: for six elements, differences between mean shifts were 0.32 V off, where 0.25 was allowed and predicting no change gives 0.44. That supports a large change's direction, and not its size. The other quantities are unchecked. No measured shift was compared for Li. No measured shift was compared for P.", "limits": "There is no silicon channel, gate metal or fixed charge, and the layer was put at the interface by hand. The potentials have no explicit long-range electrostatics. PET-MAD's energies favour large dipoles more than r²SCAN's do, so it probably exaggerates differences between layers. The slab's free faces can set its gap. The melt's height is fixed by an assumed volume for each oxide, which the added thickness mostly repeats.", "note": "This is one small glass. Its step scatters from glass to glass by 0.6 to 1.2 V, depending on the layer, so only the mean of many is a prediction. A state's shares are as the DFT code divides it among the atoms, and another division would give other shares.", "zero_of_the_shifts": "The blank only adds HfO₂ to HfO₂, which should shift nothing, yet its vacuum step lies 0.26 ± 0.05 V from that of the stack with no layer, for an unknown cause. So the zero of these shifts is unsure by about that much, and those from the blank were mostly more negative than the measured ones.", "threshold_shift_of_all_cells_V": {"mean": -0.717, "standard_error": 0.1, "cells": 127, "mean_from_the_stack_with_no_layer": -0.445}, "r2SCAN": {"vacuum_step_hafnia_less_silica_eV": 0.511, "slab_gap_eV": 3.634, "highest_filled_state_shares": {"O": 0.95, "Si": 0.0, "Hf": 0.05, "P": 0.0, "Li": 0.0}, "lowest_empty_state_shares": {"O": 0.69, "Si": 0.27, "Hf": 0.0, "P": 0.0, "Li": 0.04}, "threshold_shift_V": -2.341, "largest_force_left_eV_per_angstrom": 0.059, "dopants": {"Li": {"effective_coordination_number": 2.24, "oxygen_bond_angstrom": 1.86, "share_of_its_oxygens_on_Si": 0.43, "share_of_its_oxygens_on_Hf": 0.14}, "P": {"effective_coordination_number": 3.93, "oxygen_bond_angstrom": 1.535, "share_of_its_oxygens_on_Si": 0.25, "share_of_its_oxygens_on_Hf": 0.56}}, "Si_O_Si_bridges": 44, "oxygens_on_one_Si": 8, "O_O_bonds": 0}, "structure_from_the_learned_potentials": {"cell_angstrom": [10.5, 10.5, 29.0], "elements": "O O Si O O Si O O O O Si Si O Si O O Si Si Si O Si O O O Si Si O O O O Si Si O O O O Si O O O O O Si O Si Si O Si O O O O Si O O O O O O O O Si O Si Si Si O O Si O O O O O Hf O O O O O O Hf Hf Hf Hf O Hf Hf O O O O O O O Hf O Hf O O O O O O Hf O Hf Hf O O Hf O Hf O O O O O Hf Hf Hf O O Hf O O O Hf O O O Hf Hf O O Hf O O O O Hf Hf O O O O O O O O P O Li P O O P P Li Li O Li O O", "tags": "10011100110111100111001010010100011010000001010000110001011001111111010121122121211112211111222221211221122211222122111111112222111221221211222211111111111111111111", "positions_angstrom": [[8.941, 6.372, 11.158], [4.109, 6.675, 7.475], [1.584, 4.051, 7.998], [8.661, 9.91, 12.622], [6.902, 4.648, 11.211], [10.344, 7.123, 11.574], [2.352, 7.379, 5.722], [8.678, 5.124, 7.615], [2.864, 1.947, 10.098], [8.637, 3.271, 9.617], [1.629, 8.667, 6.442], [8.288, 5.086, 11.948], [10.22, 7.933, 12.974], [1.842, 8.505, 9.664], [5.098, 10.428, 13.695], [1.655, 8.47, 8.068], [7.398, 9.168, 8.531], [3.746, 7.178, 11.537], [8.485, 0.13, 11.205], [2.333, 3.737, 12.08], [3.836, 0.393, 6.3], [2.869, 3.189, 7.53], [3.157, 6.171, 12.656], [0.127, 3.354, 7.834], [1.896, 5.159, 12.747], [7.943, 5.652, 6.251], [7.91, 9.407, 5.431], [0.419, 8.166, 10.438], [6.96, 10.434, 7.611], [2.847, 7.343, 10.2], [5.672, 6.67, 7.894], [6.789, 10.482, 5.99], [5.194, 10.15, 5.75], [2.51, 9.952, 9.911], [3.904, 8.636, 12.18], [5.534, 3.272, 6.656], [9.82, 9.343, 13.669], [0.074, 8.82, 5.954], [6.182, 8.06, 8.59], [6.534, 6.389, 6.563], [7.602, 4.289, 5.379], [2.514, 9.981, 6.048], [3.943, 3.288, 6.3], [5.025, 0.48, 10.274], [9.007, 8.393, 6.157], [4.132, 9.196, 13.675], [3.984, 0.674, 7.905], [2.973, 6.073, 6.469], [8.116, 2.613, 7.282], [3.692, 1.853, 5.546], [9.763, 1.132, 10.856], [1.867, 4.292, 9.58], [9.042, 3.619, 8.129], [3.614, 4.779, 5.646], [7.008, 1.477, 5.346], [5.17, 6.569, 11.083], [8.846, 6.849, 5.604], [0.783, 5.846, 11.814], [9.15, 3.667, 12.014], [8.65, 8.45, 7.755], [5.913, 5.393, 8.863], [3.622, 0.599, 9.55], [7.48, 1.489, 11.275], [8.826, 2.483, 10.998], [2.877, 3.477, 10.565], [5.585, 5.152, 10.436], [8.089, 5.45, 13.466], [4.417, 4.037, 10.517], [7.038, 2.917, 6.116], [7.895, 9.719, 9.987], [1.665, 5.462, 7.22], [2.67, 9.397, 14.402], [0.467, 6.035, 23.648], [9.254, 2.43, 15.857], [2.719, 4.165, 19.521], [8.107, 7.776, 21.639], [5.387, 0.781, 21.834], [1.269, 5.018, 14.237], [8.152, 2.524, 23.594], [3.917, 9.301, 19.924], [0.462, 2.535, 23.653], [5.151, 9.445, 18.367], [2.649, 7.677, 19.446], [10.487, 6.259, 17.913], [5.087, 6.017, 18.151], [0.46, 9.538, 23.654], [6.86, 4.276, 23.221], [8.062, 8.018, 19.539], [6.274, 7.483, 18.89], [2.505, 1.405, 14.262], [5.932, 6.493, 16.238], [4.008, 6.065, 19.935], [8.108, 4.273, 21.636], [8.152, 9.521, 23.6], [5.387, 4.281, 21.831], [1.609, 7.786, 23.225], [0.137, 0.783, 21.837], [0.059, 2.583, 17.545], [2.857, 7.792, 21.638], [6.94, 9.877, 19.15], [7.306, 4.032, 15.94], [8.107, 0.772, 21.641], [5.387, 7.784, 21.833], [9.285, 9.589, 20.06], [5.427, 2.644, 18.558], [0.135, 7.785, 21.838], [4.272, 2.531, 22.12], [6.858, 7.776, 23.224], [4.926, 0.856, 17.828], [3.392, 4.345, 15.3], [1.607, 0.786, 23.228], [8.157, 6.02, 23.594], [9.523, 2.53, 22.123], [9.444, 2.512, 19.946], [5.711, 2.529, 23.648], [2.903, 9.537, 23.599], [1.648, 5.656, 16.686], [1.234, 3.292, 16.072], [7.921, 5.836, 15.332], [10.324, 9.446, 17.079], [8.206, 4.123, 19.534], [9.098, 7.943, 17.822], [1.102, 8.223, 18.131], [8.272, 0.868, 19.51], [2.858, 4.284, 21.635], [2.908, 6.036, 23.589], [2.905, 2.539, 23.597], [9.525, 6.03, 22.122], [3.889, 7.717, 17.86], [5.876, 9.079, 16.365], [6.876, 2.402, 19.936], [9.521, 9.532, 22.126], [6.856, 0.776, 23.226], [6.542, 4.664, 18.606], [5.714, 6.029, 23.645], [4.275, 6.032, 22.117], [9.038, 6.11, 19.816], [0.137, 4.28, 21.837], [9.667, 4.311, 18.067], [9.78, 0.643, 17.959], [1.612, 4.283, 23.223], [4.27, 9.533, 22.124], [5.71, 9.529, 23.652], [2.858, 0.79, 21.642], [6.897, 1.701, 15.196], [7.513, 2.211, 17.618], [0.576, 10.424, 13.585], [1.523, 2.843, 18.808], [4.705, 7.877, 14.528], [4.125, 2.707, 20.041], [7.754, 2.543, 16.079], [9.524, 9.211, 15.236], [3.717, 2.631, 14.762], [5.933, 7.855, 15.461], [1.24, 0.077, 16.039], [7.231, 7.744, 14.694], [1.949, 4.584, 15.627], [1.768, 0.174, 14.594], [6.375, 1.245, 9.369], [5.529, 0.704, 12.055], [1.483, 5.9, 19.372], [5.973, 0.222, 15.298], [9.614, 6.112, 16.098], [4.085, 4.21, 17.989]]}, "structure_after_r2SCAN": {"cell_angstrom": [10.5, 10.5, 29.0], "elements": "O O Si O O Si O O O O Si Si O Si O O Si Si Si O Si O O O Si Si O O O O Si Si O O O O Si O O O O O Si O Si Si O Si O O O O Si O O O O O O O O Si O Si Si Si O O Si O O O O O Hf O O O O O O Hf Hf Hf Hf O Hf Hf O O O O O O O Hf O Hf O O O O O O Hf O Hf Hf O O Hf O Hf O O O O O Hf Hf Hf O O Hf O O O Hf O O O Hf Hf O O Hf O O O O Hf Hf O O O O O O O O P O Li P O O P P Li Li O Li O O", "tags": "10011100110111100111001010010100011010000001010000110001011001111111010121122121211112211111222221211221122211222122111111112222111221221211222211111111111111111111", "positions_angstrom": [[8.955, 6.396, 11.059], [4.109, 6.675, 7.475], [1.584, 4.051, 7.998], [8.595, 9.95, 12.594], [6.905, 4.677, 11.208], [10.328, 7.172, 11.535], [2.352, 7.379, 5.722], [8.678, 5.124, 7.615], [2.882, 1.986, 10.103], [8.639, 3.295, 9.615], [1.629, 8.667, 6.442], [8.301, 5.146, 11.909], [10.166, 7.984, 12.927], [1.843, 8.544, 9.662], [5.04, 10.567, 13.662], [1.655, 8.47, 8.068], [7.398, 9.168, 8.531], [3.764, 7.24, 11.525], [8.466, 0.174, 11.186], [2.321, 3.808, 12.077], [3.836, 0.393, 6.3], [2.869, 3.189, 7.53], [3.154, 6.246, 12.639], [0.127, 3.354, 7.834], [1.887, 5.24, 12.731], [7.943, 5.652, 6.251], [7.91, 9.407, 5.431], [0.416, 8.229, 10.418], [6.96, 10.434, 7.611], [2.857, 7.392, 10.188], [5.672, 6.67, 7.894], [6.789, 10.482, 5.99], [5.194, 10.15, 5.75], [2.493, 10.0, 9.891], [3.944, 8.711, 12.127], [5.534, 3.272, 6.656], [9.771, 9.398, 13.624], [0.074, 8.82, 5.954], [6.182, 8.06, 8.59], [6.534, 6.389, 6.563], [7.602, 4.289, 5.379], [2.514, 9.981, 6.048], [3.943, 3.288, 6.3], [5.031, 0.508, 10.267], [9.007, 8.393, 6.157], [4.102, 9.312, 13.619], [3.984, 0.674, 7.905], [2.973, 6.073, 6.469], [8.116, 2.613, 7.282], [3.692, 1.853, 5.546], [9.749, 1.17, 10.858], [1.869, 4.305, 9.572], [9.042, 3.619, 8.129], [3.614, 4.779, 5.646], [7.008, 1.477, 5.346], [5.176, 6.608, 11.063], [8.846, 6.849, 5.604], [0.795, 5.918, 11.762], [9.151, 3.718, 12.007], [8.65, 8.45, 7.755], [5.913, 5.393, 8.863], [3.624, 0.63, 9.554], [7.462, 1.537, 11.25], [8.82, 2.525, 11.007], [2.876, 3.514, 10.58], [5.585, 5.181, 10.442], [8.133, 5.6, 13.398], [4.415, 4.073, 10.529], [7.038, 2.917, 6.116], [7.89, 9.756, 9.966], [1.665, 5.462, 7.22], [2.611, 9.49, 14.273], [0.408, 6.266, 23.546], [9.204, 2.612, 15.752], [2.67, 4.388, 19.421], [8.048, 8.007, 21.538], [5.328, 1.012, 21.733], [1.206, 5.134, 14.192], [8.092, 2.755, 23.492], [3.869, 9.53, 19.811], [0.403, 2.766, 23.552], [5.102, 9.663, 18.266], [2.608, 7.902, 19.354], [10.437, 6.457, 17.849], [5.044, 6.237, 18.069], [0.401, 9.769, 23.553], [6.8, 4.506, 23.119], [8.006, 8.242, 19.453], [6.215, 7.702, 18.813], [2.418, 1.5, 14.102], [5.963, 6.704, 16.181], [3.959, 6.292, 19.832], [8.048, 4.504, 21.534], [8.092, 9.752, 23.498], [5.327, 4.512, 21.729], [1.55, 8.017, 23.124], [0.078, 1.014, 21.736], [-0.044, 2.786, 17.515], [2.798, 8.023, 21.537], [6.886, 10.086, 19.054], [7.288, 4.252, 15.852], [8.048, 1.004, 21.54], [5.327, 8.015, 21.731], [9.231, 9.81, 19.956], [5.369, 2.87, 18.458], [0.076, 8.016, 21.737], [4.212, 2.762, 22.019], [6.799, 8.007, 23.122], [4.897, 1.071, 17.692], [3.328, 4.445, 15.208], [1.548, 1.016, 23.127], [8.097, 6.251, 23.493], [9.463, 2.761, 22.021], [9.388, 2.73, 19.805], [5.651, 2.76, 23.546], [2.844, 9.768, 23.497], [1.61, 5.768, 16.631], [1.18, 3.402, 16.016], [7.923, 6.04, 15.252], [10.278, 9.631, 17.02], [8.139, 4.349, 19.446], [9.048, 8.137, 17.743], [1.066, 8.427, 18.04], [8.206, 1.076, 19.415], [2.799, 4.515, 21.533], [2.849, 6.267, 23.488], [2.846, 2.77, 23.495], [9.465, 6.261, 22.02], [3.842, 7.935, 17.75], [5.891, 9.278, 16.274], [6.82, 2.63, 19.828], [9.461, 9.764, 22.024], [6.797, 1.007, 23.124], [6.488, 4.879, 18.505], [5.655, 6.26, 23.543], [4.216, 6.263, 22.015], [8.995, 6.333, 19.727], [0.077, 4.511, 21.735], [9.585, 4.54, 17.962], [9.722, 0.836, 17.864], [1.553, 4.514, 23.122], [4.211, 9.764, 22.022], [5.65, 9.76, 23.55], [2.798, 1.021, 21.54], [6.825, 1.949, 15.072], [7.459, 2.412, 17.503], [0.512, 10.482, 13.478], [1.453, 3.082, 18.724], [4.67, 8.023, 14.503], [4.068, 2.928, 19.933], [7.707, 2.754, 15.972], [9.471, 9.324, 15.182], [3.61, 2.71, 14.721], [5.937, 8.048, 15.384], [1.21, 0.173, 15.921], [7.194, 7.927, 14.554], [1.894, 4.691, 15.581], [1.706, 0.265, 14.472], [6.399, 1.262, 9.398], [5.526, 0.834, 12.053], [1.439, 6.122, 19.283], [5.886, 0.466, 15.284], [9.606, 6.34, 16.005], [4.032, 4.435, 17.887]]}, "run_times": ["melt and quench of 2 cells with the learned potential PET-MAD, 64 runs (164 atoms): 2,331 to 5,961 s each on 4 vCPUs (AMD EPYC, Intel Xeon).", "r²SCAN relaxation, 128 runs (164 atoms): 110 to 1,378 s each on 16 vCPUs (AMD EPYC, Intel Xeon).", "HSE06 single point, 4 runs (164 atoms): 411 to 694 s each on 16 vCPUs (AMD EPYC, Intel Xeon)."]}